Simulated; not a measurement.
{"formula": "Ni3Ti3Te2O16", "space_group": "Cm", "property": "infrared spectrum", "method": {"name": "r²SCAN+U (U = 2.4 eV on Ni and 1.4 eV on Ti), from the harmonic vibrations at Γ and the Born charges, with those charges from Berry phases, and with the electronic permittivity in HSE06", "program": "dft", "known_error": "In our tests of r²SCAN on 200 measured infrared and Raman lines of 41 crystals, half of the frequencies were within 1.6% and nine in ten within 7%, soft ones worst, but no intensity was compared with a measurement; none of those tests was on a magnet."}, "notes": ["In our tests HSE06's electronic permittivity was 5% below the measured one in MnO, and 7 to 25% below PBEsol+U's in four oxides.", "By symmetry, the optical modes are 40A′ + 29A″, seen in both Raman and infrared spectra.", "Only a few kinds of bond are examined in naming a mode's motion, so it may also stretch others.", "The lines are at their harmonic, transverse frequencies. Stability away from Γ wasn't calculated. Intensities are areas, averaged over directions and for a mole of the formula as it's written. A relative one has the largest as 100. Brackets give the direction of the field that is absorbed. Only the main shares of the kinetic energy are given.", "The values leave out spin–orbit coupling.", "The remaining notes are on the crystal's structure and ground state.", "In our tests on oxides of divalent Mn or Ni, the gap in r²SCAN with a U was mostly too narrow, by up to 1.8 eV.", "r²SCAN+U can choose the wrong magnetic order, or give one to a crystal that really has none."], "caution": "The crystal's structure or ground state is in some doubt; see the notes after the results.", "structure": {"cell": {"a": 10.315, "b": 5.848, "c": 9.12, "beta": 90.9}, "sites": [["Ni", "2a", 0, 0, 0], ["Ni", "4b", 0.0824, 0.2536, 0.5023], ["Ti", "2a", 0.3303, 0, 0.5121], ["Ti", "4b", 0.2579, 0.2512, 0.0043], ["Te", "2a", 0.5099, 0, 0.7782], ["Te", "2a", 0.8461, 0, 0.2832], ["O", "2a", 0.0089, 0, 0.3867], ["O", "2a", 0.1632, 0, 0.5951], ["O", "2a", 0.1769, 0, 0.093], ["O", "2a", 0.3546, 0, 0.9005], ["O", "2a", 0.5058, 0, 0.4069], ["O", "2a", 0.6468, 0, 0.6306], ["O", "2a", 0.6979, 0, 0.1421], ["O", "2a", 0.8231, 0, 0.895], ["O", "4b", 0.0891, 0.2639, 0.8904], ["O", "4b", 0.2687, 0.2619, 0.397], ["O", "4b", 0.4066, 0.2767, 0.1432], ["O", "4b", 0.4249, 0.2145, 0.6444]], "relaxed_in": "r²SCAN+U (U = 2.4 eV on Ni and 1.4 eV on Ti)", "starting_structure": "a calculated one from the Alexandria database"}, "values": {"infrared_active_lines": 69, "strongest_line_cm-1": 315, "its_intensity_km_per_mol": 3042, "total_intensity_km_per_mol": 24738, "highest_polar_longitudinal_frequency_cm-1": 788, "lines": [{"frequency_cm-1": 82, "symmetry": "A″ (∥ b)", "relative_intensity": 0, "raman_active": true, "kinetic_energy": "Ti 51%, Te 18%, O 16%"}, {"frequency_cm-1": 100, "symmetry": "A′ (⊥ b)", "relative_intensity": 0, "raman_active": true, "kinetic_energy": "Te 34%, Ni 24%, O 24%"}, {"frequency_cm-1": 101, "symmetry": "A″ (∥ b)", "relative_intensity": 0, "raman_active": true, "kinetic_energy": "Ti 56%, Te 20%"}, {"frequency_cm-1": 113, "symmetry": "A″ (∥ b)", "relative_intensity": 0, "raman_active": true, "kinetic_energy": "Ni 46%, O 29%"}, {"frequency_cm-1": 142, "symmetry": "A′ (⊥ b)", "relative_intensity": 4, "raman_active": true, "kinetic_energy": "Ni 35%, Te 29%, O 23%"}, {"frequency_cm-1": 145, "symmetry": "A″ (∥ b)", "relative_intensity": 13, "raman_active": true, "kinetic_energy": "Ti 49%, Ni 26%"}, {"frequency_cm-1": 161, "symmetry": "A′ (⊥ b)", "relative_intensity": 4, "raman_active": true, "kinetic_energy": "Ni 52%, O 18%, Te 16%"}, {"frequency_cm-1": 172, "symmetry": "A″ (∥ b)", "relative_intensity": 1, "raman_active": true, "kinetic_energy": "Ti 43%, Ni 34%"}, {"frequency_cm-1": 179, "symmetry": "A′ (⊥ b)", "relative_intensity": 1, "raman_active": true, "kinetic_energy": "Ni 51%, O 32%"}, {"frequency_cm-1": 205, "symmetry": "A′ (⊥ b)", "relative_intensity": 6, "raman_active": true, "kinetic_energy": "Ni 37%, Te 24%, Ti 21%"}, {"frequency_cm-1": 207, "symmetry": "A″ (∥ b)", "relative_intensity": 0, "raman_active": true, "kinetic_energy": "Ni 35%, O 34%, Te 21%"}, {"frequency_cm-1": 221, "symmetry": "A″ (∥ b)", "relative_intensity": 15, "raman_active": true, "kinetic_energy": "O 61%, Ti 22%"}, {"frequency_cm-1": 223, "symmetry": "A′ (⊥ b)", "relative_intensity": 3, "raman_active": true, "kinetic_energy": "Te 50%, O 26%, Ti 20%"}, {"frequency_cm-1": 225, "symmetry": "A′ (⊥ b)", "relative_intensity": 3, "raman_active": true, "kinetic_energy": "Ti 53%, Ni 24%"}, {"frequency_cm-1": 233, "symmetry": "A″ (∥ b)", "relative_intensity": 0, "raman_active": true, "kinetic_energy": "O 63%, Ni 27%"}, {"frequency_cm-1": 241, "symmetry": "A″ (∥ b)", "relative_intensity": 17, "raman_active": true, "kinetic_energy": "O 43%, Ni 33%, Ti 23%"}, {"frequency_cm-1": 250, "symmetry": "A′ (⊥ b)", "relative_intensity": 4, "raman_active": true, "kinetic_energy": "O 62%"}, {"frequency_cm-1": 253, "symmetry": "A″ (∥ b)", "relative_intensity": 2, "raman_active": true, "kinetic_energy": "O 71%, Ni 17%"}, {"frequency_cm-1": 256, "symmetry": "A′ (⊥ b)", "relative_intensity": 8, "raman_active": true, "kinetic_energy": "O 55%, Te 21%, Ti 17%"}, {"frequency_cm-1": 264, "symmetry": "A′ (⊥ b)", "relative_intensity": 11, "raman_active": true, "kinetic_energy": "O 54%, Ni 19%, Te 18%"}, {"frequency_cm-1": 294, "symmetry": "A″ (∥ b)", "relative_intensity": 0, "raman_active": true, "kinetic_energy": "O 52%, Ti 28%"}, {"frequency_cm-1": 302, "symmetry": "A′ (⊥ b)", "relative_intensity": 2, "raman_active": true, "kinetic_energy": "O 68%"}, {"frequency_cm-1": 304, "symmetry": "A″ (∥ b)", "relative_intensity": 19, "raman_active": true, "kinetic_energy": "Ni 43%, O 39%"}, {"frequency_cm-1": 309, "symmetry": "A′ (⊥ b)", "relative_intensity": 7, "raman_active": true, "kinetic_energy": "O 37%, Ti 33%, Ni 18%"}, {"frequency_cm-1": 315, "symmetry": "A″ (∥ b)", "relative_intensity": 100, "raman_active": true, "kinetic_energy": "O 85%", "motion": "stretches Ti–O"}, {"frequency_cm-1": 320, "symmetry": "A′ (⊥ b)", "relative_intensity": 51, "raman_active": true, "kinetic_energy": "O 80%"}, {"frequency_cm-1": 333, "symmetry": "A″ (∥ b)", "relative_intensity": 34, "raman_active": true, "kinetic_energy": "O 75%"}, {"frequency_cm-1": 353, "symmetry": "A′ (⊥ b)", "relative_intensity": 0, "raman_active": true, "kinetic_energy": "O 84%", "motion": "stretches Ni–O"}, {"frequency_cm-1": 357, "symmetry": "A′ (⊥ b)", "relative_intensity": 5, "raman_active": true, "kinetic_energy": "O 60%, Ni 19%, Ti 16%"}, {"frequency_cm-1": 366, "symmetry": "A″ (∥ b)", "relative_intensity": 2, "raman_active": true, "kinetic_energy": "O 89%"}, {"frequency_cm-1": 369, "symmetry": "A′ (⊥ b)", "relative_intensity": 73, "raman_active": true, "kinetic_energy": "O 84%", "motion": "stretches Ni–O and Ti–O"}, {"frequency_cm-1": 391, "symmetry": "A′ (⊥ b)", "relative_intensity": 3, "raman_active": true, "kinetic_energy": "O 59%, Ni 22%"}, {"frequency_cm-1": 391, "symmetry": "A″ (∥ b)", "relative_intensity": 0, "raman_active": true, "kinetic_energy": "O 90%", "motion": "stretches Ti–O and Ni–O"}, {"frequency_cm-1": 400, "symmetry": "A′ (⊥ b)", "relative_intensity": 38, "raman_active": true, "kinetic_energy": "O 75%, Ni 18%", "motion": "stretches Ni–O"}, {"frequency_cm-1": 414, "symmetry": "A″ (∥ b)", "relative_intensity": 0, "raman_active": true, "kinetic_energy": "O 91%", "motion": "stretches Ti–O"}, {"frequency_cm-1": 414, "symmetry": "A′ (⊥ b)", "relative_intensity": 7, "raman_active": true, "kinetic_energy": "O 61%, Ti 21%"}, {"frequency_cm-1": 431, "symmetry": "A′ (⊥ b)", "relative_intensity": 0, "raman_active": true, "kinetic_energy": "O 86%", "motion": "stretches Ni–O"}, {"frequency_cm-1": 434, "symmetry": "A″ (∥ b)", "relative_intensity": 4, "raman_active": true, "kinetic_energy": "O 98%", "motion": "stretches Ni–O"}, {"frequency_cm-1": 436, "symmetry": "A′ (⊥ b)", "relative_intensity": 0, "raman_active": true, "kinetic_energy": "O 68%, Ti 16%"}, {"frequency_cm-1": 449, "symmetry": "A′ (⊥ b)", "relative_intensity": 7, "raman_active": true, "kinetic_energy": "O 67%, Ti 21%"}, {"frequency_cm-1": 453, "symmetry": "A″ (∥ b)", "relative_intensity": 10, "raman_active": true, "kinetic_energy": "O 83%", "motion": "stretches Ti–O"}, {"frequency_cm-1": 466, "symmetry": "A′ (⊥ b)", "relative_intensity": 21, "raman_active": true, "kinetic_energy": "O 83%"}, {"frequency_cm-1": 470, "symmetry": "A″ (∥ b)", "relative_intensity": 40, "raman_active": true, "kinetic_energy": "O 92%", "motion": "stretches Ni–O and Ti–O"}, {"frequency_cm-1": 474, "symmetry": "A′ (⊥ b)", "relative_intensity": 24, "raman_active": true, "kinetic_energy": "O 83%"}, {"frequency_cm-1": 486, "symmetry": "A″ (∥ b)", "relative_intensity": 2, "raman_active": true, "kinetic_energy": "O 94%", "motion": "stretches Ni–O"}, {"frequency_cm-1": 501, "symmetry": "A′ (⊥ b)", "relative_intensity": 12, "raman_active": true, "kinetic_energy": "O 92%"}, {"frequency_cm-1": 505, "symmetry": "A′ (⊥ b)", "relative_intensity": 36, "raman_active": true, "kinetic_energy": "O 86%", "motion": "stretches Ti–O"}, {"frequency_cm-1": 510, "symmetry": "A″ (∥ b)", "relative_intensity": 12, "raman_active": true, "kinetic_energy": "O 85%", "motion": "stretches Ti–O"}, {"frequency_cm-1": 511, "symmetry": "A′ (⊥ b)", "relative_intensity": 39, "raman_active": true, "kinetic_energy": "O 94%", "motion": "stretches Ti–O"}, {"frequency_cm-1": 514, "symmetry": "A″ (∥ b)", "relative_intensity": 20, "raman_active": true, "kinetic_energy": "O 90%", "motion": "stretches Ni–O"}, {"frequency_cm-1": 548, "symmetry": "A′ (⊥ b)", "relative_intensity": 2, "raman_active": true, "kinetic_energy": "O 88%"}, {"frequency_cm-1": 559, "symmetry": "A″ (∥ b)", "relative_intensity": 18, "raman_active": true, "kinetic_energy": "O 76%, Ni 23%", "motion": "stretches Ni–O"}, {"frequency_cm-1": 564, "symmetry": "A′ (⊥ b)", "relative_intensity": 10, "raman_active": true, "kinetic_energy": "O 93%"}, {"frequency_cm-1": 572, "symmetry": "A′ (⊥ b)", "relative_intensity": 3, "raman_active": true, "kinetic_energy": "O 90%"}, {"frequency_cm-1": 578, "symmetry": "A″ (∥ b)", "relative_intensity": 0, "raman_active": true, "kinetic_energy": "O 95%"}, {"frequency_cm-1": 579, "symmetry": "A′ (⊥ b)", "relative_intensity": 20, "raman_active": true, "kinetic_energy": "O 91%"}, {"frequency_cm-1": 584, "symmetry": "A′ (⊥ b)", "relative_intensity": 5, "raman_active": true, "kinetic_energy": "O 73%, Ni 24%", "motion": "stretches Ni–O"}, {"frequency_cm-1": 603, "symmetry": "A″ (∥ b)", "relative_intensity": 0, "raman_active": true, "kinetic_energy": "O 94%"}, {"frequency_cm-1": 605, "symmetry": "A′ (⊥ b)", "relative_intensity": 1, "raman_active": true, "kinetic_energy": "O 91%", "motion": "stretches Ti–O"}, {"frequency_cm-1": 618, "symmetry": "A″ (∥ b)", "relative_intensity": 6, "raman_active": true, "kinetic_energy": "O 94%"}, {"frequency_cm-1": 639, "symmetry": "A″ (∥ b)", "relative_intensity": 22, "raman_active": true, "kinetic_energy": "O 94%"}, {"frequency_cm-1": 653, "symmetry": "A′ (⊥ b)", "relative_intensity": 9, "raman_active": true, "kinetic_energy": "O 97%"}, {"frequency_cm-1": 659, "symmetry": "A′ (⊥ b)", "relative_intensity": 20, "raman_active": true, "kinetic_energy": "O 74%, Ti 22%", "motion": "stretches Ti–O"}, {"frequency_cm-1": 667, "symmetry": "A′ (⊥ b)", "relative_intensity": 9, "raman_active": true, "kinetic_energy": "O 74%, Ti 23%", "motion": "stretches Ti–O"}, {"frequency_cm-1": 674, "symmetry": "A′ (⊥ b)", "relative_intensity": 2, "raman_active": true, "kinetic_energy": "O 94%"}, {"frequency_cm-1": 690, "symmetry": "A′ (⊥ b)", "relative_intensity": 4, "raman_active": true, "kinetic_energy": "O 91%"}, {"frequency_cm-1": 722, "symmetry": "A″ (∥ b)", "relative_intensity": 2, "raman_active": true, "kinetic_energy": "O 98%", "motion": "stretches Ti–O"}, {"frequency_cm-1": 740, "symmetry": "A′ (⊥ b)", "relative_intensity": 15, "raman_active": true, "kinetic_energy": "O 99%"}, {"frequency_cm-1": 772, "symmetry": "A′ (⊥ b)", "relative_intensity": 0, "raman_active": true, "kinetic_energy": "O 92%", "motion": "stretches Ti–O"}]}, "ground_state": {"method": "r²SCAN+U", "program": "dft", "energy_above_hull_meV_per_atom": 123, "magnetic_order": "ferromagnetic", "kind_of_order_is_decided_in_this_method": false}, "notes_on_the_results": {"notes": ["The Born charges, as means over directions and each element's atoms, are 2.33 for Ni, 5.25 for Ti, 5.56 for Te and −2.12 for O. A line's dipole needn't follow from the mean Born charges, since their principal values run from 0.93 to 4.36 for Ni, from 3.20 to 7.76 for Ti, from 3.79 to 7.75 for Te and from −4.89 to −0.12 for O.", "The remaining notes are on the crystal's structure and ground state.", "The magnetic order is undecided, since the lowest states are too close to rank with confidence."]}, "run_times": {"this_property": ["r²SCAN+U finite-difference Γ-point phonons with their ground state (24 atoms, 160 k-points, spin-polarised): 81 min on 16 vCPUs (Intel Xeon).", "r²SCAN+U single point with Berry-phase polarisation, 85 runs (24 atoms, 196 k-points, spin-polarised): 31 s to 3.5 min each on 16 vCPUs, summing to 2.6 h.", "HSE06 single point (24 atoms, 30 k-points, spin-polarised): 7.7 min on 16 vCPUs (Intel Xeon).", "HSE06 DFPT permittivity and Born charges with their ground state (24 atoms, 30 k-points, further k-points of its own for the field's response, spin-polarised): 13 min on 32 vCPUs (Intel Xeon).", "Together these used 72 vCPU-hours."]}}